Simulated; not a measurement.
{"formula": "Mn2FeRh", "space_group": "I-4m2", "property": "relaxed structure and formation energy", "method": {"name": "r²SCAN", "program": "dft", "known_error": "On magnetic metals in our tests, it missed measured formation enthalpies by 0.08 eV per atom and volumes by 2% on average. Its competing phases and elements may have used any of our builds. Put on one zero, their energies agreed within 0.13 meV per atom in nine of ten, but about one magnetic run in fifty ended in another state."}, "notes": ["A learned potential took the relaxation's first steps, and DFT finished it. No distortion of lower symmetry was looked for, except any that an order of spins or orbitals brings, so the crystal may be unstable against one.", "The hull is built from a list of measured and predicted phases of these elements, in the same method. Most of those were relaxed by a learned potential and then loosely by DFT, which in a few left the potential's cell as it was.", "In our tests the cohesive energies of 22 transition metals missed by 0.4 eV per atom on average, and a compound carries its elements' errors in proportion.", "The states at the Fermi level are averaged over about 0.1 eV.", "A label such as Mn1 counts that element's sites, in the structure's order.", "The formation energy is relative to antiferromagnetic δ-Mn (lower in r²SCAN than its usual form), ferromagnetic bcc Fe and fcc Rh.", "Our list of phases has no other structure of this formula, so none was compared.", "r²SCAN puts the magnetic metals Cr, Fe and Co too low in energy beside many of their compounds, so one that has been made can seem unstable, most of all where that element is among its competing phases. In our tests, the formation energies of CoSb, Co₂P, Zr₂Co, HfCo₂, FeGe, FeSi and Cr₃Si lay about 0.1 to 0.2 eV per atom above measured ones, but those of Pt's alloys with Cr or Fe (CrPt₃, FePt, FePt₃ and Fe₃Pt) lay about as far below.", "r²SCAN can give a metal moments that are too large, or that the real one lacks, and can choose the wrong order.", "r²SCAN's large moments on Mn made several metals' volumes over 5% too large in our tests."], "structure": {"cell": {"a": 3.823, "c": 7.409}, "sites": [["Mn", "2a", 0, 0, 0], ["Mn", "2c", 0, 0.5, 0.25], ["Fe", "2b", 0, 0, 0.5], ["Rh", "2d", 0, 0.5, 0.75]], "relaxed_in": "r²SCAN", "before_relaxation": {"source": "a calculated one from the Alexandria database", "space_group": "I-4m2", "cell": {"a": 3.662, "c": 7.456}, "sites": [["Mn", "2a", 0, 0, 0], ["Mn", "2c", 0, 0.5, 0.25], ["Fe", "2b", 0, 0, 0.5], ["Rh", "2d", 0, 0.5, 0.75]]}}, "values": {"formation_energy_eV_per_atom": -0.194, "energy_above_hull_meV_per_atom": 98, "cohesive_energy_eV_per_atom": 4.34, "band_gap_eV": 0.0, "states_at_fermi_level_per_eV_per_atom": 0.46, "unenhanced_sommerfeld_coefficient_mJ_per_K2_per_mol_of_atoms": 1.09, "density_g_per_cm3": 8.24, "volume_Å3_per_atom": 13.54, "magnetic_order": "ferrimagnetic", "kind_of_order_is_decided_in_this_method": true, "net_moment_μB_per_formula_unit": 3.26, "dimensions_of_bonding": 3, "is_polar": false, "nearest_neighbours_Å": {"Mn–Fe": 2.66, "Mn–Mn": 2.66, "Mn–Rh": 2.66}, "neighbours": {"Mn1": "4 Mn at 2.66 Å, 4 Rh at 2.66 Å and 4 Fe at 2.70 Å [cuboctahedron]", "Mn2": "4 Mn at 2.66 Å, 4 Fe at 2.66 Å and 4 Rh at 2.70 Å [cuboctahedron]", "Fe": "8 Mn (4 at 2.66 and 4 at 2.70 Å) and 4 Rh at 2.66 Å [cuboctahedron]", "Rh": "8 Mn (4 at 2.66 and 4 at 2.70 Å) and 4 Fe at 2.66 Å [cuboctahedron]"}, "shortest_distances_of_other_pairs_Å": {"Fe–Fe": 3.82, "Rh–Rh": 3.82}, "lowest_mixture_of_other_formulas": [{"formula": "Mn2Rh", "space_group": "Cmcm", "share_of_atoms": 0.75, "formation_energy_eV_per_atom": -0.39, "structure_is_from": "Alexandria"}, {"formula": "Fe", "share_of_atoms": 0.25}], "energy_above_that_mixture_meV_per_atom": 98}, "run_times": {"relaxation_and_ground_state": ["The learned potential PET-OMat, first guess at the structure, which DFT may not use (4 atoms): 8 s on 4 vCPUs (Intel Xeon).", "r²SCAN single point, 21 runs (spin-polarised): from 5 s (4 atoms, 9×9×9 k-mesh, light settings) to 22 s (8 atoms, 400 k-points, light settings) on 4 vCPUs (AMD EPYC), summing to 3.7 min.", "r²SCAN single point (8 atoms, 432 k-points, spin-polarised, light settings): 16 s on 16 vCPUs (Intel Xeon).", "r²SCAN relaxation, 6 runs (4 atoms, spin-polarised): from 17 s (800 k-points, 5 steps) to 46 s (800 k-points, 14 steps) on 4 vCPUs (AMD EPYC), summing to 2.9 min.", "r²SCAN relaxation, 6 runs (spin-polarised): from 11 s (4 atoms, 16×16×16 k-mesh, 5 steps) to 21 s (8 atoms, 375 k-points, 8 steps) on 16 vCPUs, summing to 94 s.", "r²SCAN single point with band energies (4 atoms, 3,888 k-points, bands at 336 k-points, spin-polarised): 14 s on 16 vCPUs (AMD EPYC).", "Together these used 60 vCPU-minutes."]}}